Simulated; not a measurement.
{"formula": "Na2CS3", "space_group": "C2/c", "property": "Seebeck coefficient against doping and temperature", "of": {"carriers": "holes"}, "method": {"name": "Boltzmann equation at a constant relaxation time, on HSE06's bands with spin–orbit coupling, as our own script fitted them to its levels and r²SCAN's", "program": "The DFT code and BoltzTraP2 26.3.1", "known_error": "In our only tests with gaps over 1 eV in r²SCAN, on three oxides and TiCoSb, whose gaps reach 2.2 eV, it fell short of all 14 measured coefficients, typically by a third."}, "notes": ["BoltzTraP2 interpolated the bands from 233 k-points that symmetry leaves distinct, and misses further points near the edges by about 2 meV.", "Each mass is that of one parabolic band with as many holes and the same conductivity or Seebeck coefficient.", "While one sign of carrier conducts, the coefficient depends on how the relaxation time changes with energy, and not on its length. The second set of values has scattering in proportion to the density of states, which in doped crystals missed measurements by more, nearly always falling short, and sometimes had the wrong sign.", "The highest power factor is sought among the dopings of 10¹⁷ to 10²¹ per cm³ that give the coefficient the carriers' own sign, and leave the Fermi level within 0.5 eV of the gap.", "Doping only moves the Fermi level in the static crystal's bands, which is crude at 10²¹ per cm³. Phonon drag and polarons are left out, and whether the crystal can be so doped or so heated isn't calculated.", "The remaining notes are on the crystal's structure and ground state.", "The gap in r²SCAN is typically 20 to 30% too narrow, by our tests."], "caution": "Some of these results are doubtful; see the notes after them.", "structure": {"cell": {"a": 10.006, "b": 6.329, "c": 8.511, "beta": 107.14}, "sites": [["Na", "8f", 0.1293, 0.2013, 0.108], ["C", "4e", 0, 0.5886, 0.25], ["S", "4e", 0, 0.8607, 0.25], ["S", "8f", 0.132, 0.4512, 0.3873]], "relaxed_in": "r²SCAN", "starting_structure": "a calculated one from the Materials Project"}, "values": {"net_doping_per_cm3": [1e+18, 1e+19, 1e+20, 1e+21], "seebeck_coefficient_microvolt_per_K": {"300 K": [656, 458, 260, 72], "600 K": [712, 514, 315, 120], "900 K": [746, 548, 350, 154]}, "seebeck_coefficient_with_scattering_by_density_of_states_microvolt_per_K": {"300 K": [646, 447, 250, 60], "600 K": [697, 499, 300, 100], "900 K": [726, 527, 329, 129]}, "seebeck_coefficient_by_axis_microvolt_per_K": {"best conducting": {"300 K": [657, 459, 261, 77], "600 K": [719, 520, 322, 130], "900 K": [755, 557, 358, 163]}, "second": {"300 K": [655, 456, 258, 64], "600 K": [702, 504, 305, 103], "900 K": [732, 534, 335, 137]}, "third": {"300 K": [665, 467, 270, 93], "600 K": [747, 549, 352, 167], "900 K": [806, 608, 411, 222]}}, "conductivity_over_relaxation_time_1e18_per_ohm_m_s": {"300 K": [0.019, 0.19, 1.9, 17], "600 K": [0.017, 0.17, 1.6, 15], "900 K": [0.014, 0.14, 1.4, 13]}, "conductivity_over_relaxation_time_by_axis_1e18_per_ohm_m_s": {"best conducting": {"300 K": [0.032, 0.32, 3.2, 30], "600 K": [0.03, 0.3, 2.9, 27], "900 K": [0.027, 0.27, 2.7, 25]}, "second": {"300 K": [0.024, 0.23, 2.3, 21], "600 K": [0.02, 0.2, 2.0, 17], "900 K": [0.017, 0.16, 1.6, 14]}, "third": {"300 K": [0.00013, 0.0013, 0.013, 0.14], "600 K": [0.00014, 0.0014, 0.014, 0.15], "900 K": [0.00015, 0.0015, 0.015, 0.16]}}, "fermi_level_below_the_valence_band_top_eV": {"300 K": [-0.15, -0.09, -0.02, 0.09], "600 K": [-0.33, -0.21, -0.09, 0.07], "900 K": [-0.53, -0.35, -0.17, 0.04]}, "conductivity_mass_in_electron_masses": {"300 K": [1.5, 1.5, 1.5, 1.7], "600 K": [1.7, 1.7, 1.7, 1.9], "900 K": [1.9, 1.9, 2.0, 2.2]}, "seebeck_mass_in_electron_masses": {"300 K": [3.5, 3.5, 3.4, 2.5], "600 K": [2.7, 2.7, 2.7, 2.2], "900 K": [2.4, 2.4, 2.3, 2.1]}, "highest_power_factor_over_relaxation_time_1e10_W_per_m_K2_s": {"300 K": 15, "600 K": 25, "900 K": 32}, "doping_at_that_power_factor_per_cm3": {"300 K": 3e+20, "600 K": 5e+20, "900 K": 7e+20}, "seebeck_coefficient_at_that_power_factor_microvolt_per_K": {"300 K": 172, "600 K": 180, "900 K": 182}, "gap_of_these_bands_eV": 2.2}, "ground_state": {"method": "r²SCAN", "program": "dft", "energy_above_hull_meV_per_atom": 98, "magnetic_order": "none"}, "notes_on_the_results": {"notes": ["The bands are r²SCAN's, corrected by a fit to HSE06's own levels at 53 k-points. Near the edges the fit misses a point that is left out of it by about 1 meV, on average.", "The bands have a gap of 2.20 eV, against a gap of 1.47 eV in r²SCAN with spin–orbit coupling.", "Within 0.3 eV of their top, the valence bands have maxima at the zone-boundary point k = (0.5, 0.5, −0.5) (one valley) and at the zone-boundary point k = (0.5, 0.5, 0) (one valley, 0.24 eV lower). Here k is in the reciprocal axes of the conventional cell. Valleys with a barrier of under 15 meV between them count as one.", "The values without an axis are for grains of all orientations side by side. In so low a symmetry the axes are the conductivity's principal ones, which are found anew at each doping and temperature. It can conduct under 5% as well along the third as it does at best, so the coefficient there is of little use."]}, "run_times": {"this_property": ["r²SCAN+SOC single point with band energies, 6 runs (12 atoms, 42 k-points): from 5 s (bands at 8 k-points) to 42 s (bands at 98 k-points) on 16 vCPUs, summing to 2.0 min.", "Gaussian-process model of a hybrid's correction to the bands, 3 runs: 1 to 2 s each on 4 vCPUs (AMD EPYC), summing to 5 s.", "HSE06+SOC single point with band energies, 2 runs (12 atoms, 18 k-points, light settings): 87 s (bands at 25 k-points) and 2.8 min (bands at 20 k-points) on 16 vCPUs (Intel Xeon).", "BoltzTraP2, band interpolation and Boltzmann transport (12 atoms, 7 bands, 233 irreducible k-points): 7 s on 4 vCPUs (AMD EPYC).", "BoltzTraP2, band interpolation and search for valleys (12 atoms, 7 bands, 233 irreducible k-points): 4 s on 4 vCPUs (AMD EPYC).", "Together these used 1.7 vCPU-hours."]}}